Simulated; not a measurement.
{"formula": "AgMn2Cl6", "space_group": "P-31m", "property": "magnetic ground state among collinear orders", "method": {"name": "r²SCAN+U (U = 1.7 eV on Mn)", "program": "dft", "known_error": "On oxides and halides with a U in our tests, it told rightly whether a magnet has a net moment or is an antiferromagnet in 158 of 184, missed measured ordered moments by 0.3 μB on average, and gave an order to 10 of 11 that really have none. Its competing phases and elements may have used any of our builds. Put on one zero, their energies agreed within 0.13 meV per atom in nine of ten, but about one magnetic run in fifty ended in another state."}, "notes": ["The moments are spins alone, and a site's is that within a sphere whose radius is about 0.4 of its atom's shortest bond.", "The polarisation is averaged over about 0.1 eV."], "caution": "Some of these results are doubtful; see the notes after them.", "values": {"magnetic_order": "ferromagnetic", "kind_of_order_is_decided_in_this_method": true, "net_moment_μB_per_formula_unit": 9.0, "magnetisation_T": 0.52, "site_moments_μB": {"Ag": -0.2, "Mn": 4.35}, "spin_polarisation_at_fermi_level_percent": 100, "whole_band_gap_of_the_insulating_spin_eV": 4.03, "list_of_orders": [{"order": "parallel spins", "energy_meV_per_magnetic_atom": 0}, {"order": "spins opposed in 2/3 of the Mn–Mn pairs at 3.65 Å, none at 5.85 Å and 2/3 at 6.33 Å", "energy_meV_per_magnetic_atom": 38}, {"order": "spins opposed in 1/3 of the Mn–Mn pairs at 3.65 Å, all at 5.85 Å and 2/3 at 6.33 Å", "energy_meV_per_magnetic_atom": 39}, {"order": "spins opposed in 2/3 of the Mn–Mn pairs at 3.65 Å, none at 5.85 Å and 1/3 at 6.33 Å", "energy_meV_per_magnetic_atom": 44}, {"order": "spins opposed in all of the Mn–Mn pairs at 3.65 Å, all at 5.85 Å and none at 6.33 Å", "energy_meV_per_magnetic_atom": 49}]}, "structure": {"cell": {"a": 6.326, "c": 5.848}, "sites": [["Ag", "1a", 0, 0, 0], ["Mn", "2d", "1/3", "2/3", 0.5], ["Cl", "6k", 0.3464, 0, 0.2609]], "relaxed_in": "r²SCAN+U (U = 1.7 eV on Mn)", "starting_structure": "a calculated one from the Alexandria database"}, "ground_state": {"method": "r²SCAN+U", "program": "dft", "energy_above_hull_meV_per_atom": 13}, "notes_on_the_results": {"notes": ["By their coarse meshes of k-points, the list's energies can be several meV off.", "This is the lowest state found from 15 collinear starts. The list's distances and energies, per Mn, are from rougher runs with fewer k-points, on the structure relaxed from parallel spins. With the two compared states relaxed and with the full k-points, the best other state lies 24 meV per Mn higher. The list leaves out further states, from +56 up.", "The best other state has relaxed into a structure that differs from the ground state's by a strain of up to 1.7% and shifts of up to 0.08 Å. A start with parallel spins that is relaxed from there reaches no clearly lower form.", "The Mn ions lie on a symmetry axis and, by a rough count from the net moment, may have their d level partly filled. Uniform strains that split it led to no clearly lower state, but no run started from a Jahn–Teller distortion that alternates from ion to ion. So r²SCAN+U could have missed a gap that needs such a distortion, or an order of the orbitals or charges.", "The electrons with a U may settle in several states, and this is the lowest that a search found in this cell.", "It is a half-metal, with its gap in the minority spin.", "The crystal comes out as a metal with its U, which suits insulators: a U favours moments, and an order of charges or orbitals that would open a gap can be missed."]}}